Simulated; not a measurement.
{"formula": "BiScO3", "space_group": "R3m", "property": "second-order optical susceptibility", "method": {"name": "r²SCAN perturbation theory to third order, for the electrons at low frequency with the ions held", "program": "The DFT code, with our own scripts for the figures over directions", "known_error": "In our tests on 17 crystals with gaps over 1.5 eV in r²SCAN, a main entry was typically 15% from the one measured with infrared light and at worst 3 times it, in NaNO₂, and small entries were far rougher."}, "notes": ["The response has local fields but no excitons, and keeps r²SCAN's own gap, which is about 3.4 eV on its k-mesh, though a mesh can miss the band edges.", "d is half of χ⁽²⁾, in Voigt's notation with x along a and z along c. Symmetry, and Kleinman's at low frequency, gives the entries that aren't listed, and all change sign in the inverted crystal.", "A powder's d is Kurtz and Perry's root mean square over orientations, which ignores phase matching. The largest d is a size, without its sign.", "Where a cation has a lone pair, as Pb, Bi and Sn can, r²SCAN can greatly overstate the polar distortion, as it did in PbTiO₃ and Sn₂P₂S₆.", "The tests that give the known error had no compound of Bi.", "The values leave out spin–orbit coupling.", "The remaining notes are on the crystal's structure and ground state.", "With spin–orbit coupling a gap in r²SCAN is usually too narrow, so it needn't be nearer the real one than the gap without."], "structure": {"cell": {"a": 5.847, "c": 7.436}, "sites": [["Bi", "3a", 0, 0, 0], ["Sc", "3a", 0, 0, 0.4091], ["O", "9b", 0.1545, 0.8455, 0.198]], "relaxed_in": "r²SCAN", "starting_structure": "a calculated one from the Open Quantum Materials Database"}, "values": {"powder_d_pm_per_V": 7.37, "largest_d_with_pump_and_harmonic_polarised_alike_pm_per_V": 9.01, "light_polarised_for_that_d": "at θ = 45° from z and φ = 30° from x", "d_pm_per_V": {"d33": -6.52, "d31": -6.17, "d22": 0.47}, "refractive_indices_for_light_polarised": {"across c": 2.212, "along c": 2.138}, "miller_ratio_pm_per_V": 0.136}, "ground_state": {"method": "r²SCAN", "program": "dft", "energy_above_hull_meV_per_atom": 47, "magnetic_order": "none"}, "notes_on_the_results": {"notes": ["Miller's ratio is the powder's d over the cube of the mean linear susceptibility. The run bounds its own numerical error at 0.06 pm/V in an entry of d.", "The remaining notes are on the crystal's structure and ground state.", "Another structure of this formula, one from the Materials Project in space group C2/c, lies 22 meV per atom below the crystal.", "Without spin–orbit coupling, a wide gap in r²SCAN of an oxide of Bi is typically within about 10% of the measured edge of absorption."]}, "run_times": {"this_property": ["r²SCAN DFPT Raman tensors and χ⁽²⁾ with their ground state (5 atoms, 4×4×4 k-mesh, 5×5×5 k-mesh for the density and further k-points of its own for the field's response): 11 s on 16 vCPUs (Intel Xeon)."]}}